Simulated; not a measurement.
{"formula": "Na3SiS3", "space_group": "P2_1/c", "property": "spin–orbit splittings at the band edges", "method": {"name": "r²SCAN with spin–orbit coupling", "program": "dft", "known_error": "In our tests on 11 semiconductors with no atom heavier than tellurium, r²SCAN's split-off energies were typically 5% under the measured ones (in Carrier and Wei, arXiv:cond-mat/0403409), while its gaps are usually too narrow, and its spin splittings have had only one test against measurement (Sakano et al., arXiv:1205.3005)."}, "notes": ["The bands, and so the gap, were made self-consistent with spin–orbit coupling, with no atom moved.", "The crystal has an inversion, which with time reversal keeps every level twofold, so no band's spins are split.", "Coordinates of k are in the reciprocal axes of the conventional cell.", "The remaining notes are on the crystal's structure and ground state.", "The gap in r²SCAN is typically 20 to 30% too narrow, by our tests."], "values": {"r²SCAN_gap_without_the_coupling_eV": 3.58, "r²SCAN_gap_with_the_coupling_eV": 3.58, "valence_top_at": "zone-boundary point k = (0.5, 0, 0)", "conduction_bottom_at": "Γ", "valence_spin_splitting_meV": 0, "valence_spin_splitting_coefficient_α_eV_Å": 0, "conduction_spin_splitting_meV": 0, "conduction_spin_splitting_coefficient_α_eV_Å": 0}, "structure": {"cell": {"a": 7.939, "b": 11.151, "c": 7.761, "beta": 118.13}, "sites": [["Na", "4e", 0.0006, 0.1692, 0.0169], ["Na", "4e", 0.2277, 0.5628, 0.222], ["Na", "4e", 0.4657, 0.2217, 0.7656], ["Si", "4e", 0.3413, 0.5088, 0.8778], ["S", "4e", 0.1714, 0.1172, 0.434], ["S", "4e", 0.2529, 0.6887, 0.8866], ["S", "4e", 0.3344, 0.028, 0.1056]], "relaxed_in": "r²SCAN", "starting_structure": "a guess, made by putting other elements into another crystal's structure, and relaxing or resizing it with learned potentials"}, "ground_state": {"method": "r²SCAN", "program": "dft", "energy_above_hull_meV_per_atom": 0, "magnetic_order": "none"}, "notes_on_the_results": {"notes": ["Without the coupling, neither edge is a threefold level that lies clear of the other bands, so no split-off energy is given."]}, "run_times": {"this_property": ["r²SCAN+SOC single point with band energies (28 atoms, 18 k-points, with a search for the band edges over many further k-points): 25 s on 16 vCPUs (Intel Xeon)."]}}